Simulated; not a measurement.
{"material": "ZrO2 with Ge on 3.12% of the cation sites and Ti on 3.12% of the cation sites, stress-free", "series": ["Fluorite oxides with 1 Ge on cation sites and 1 Ti on cation sites, in a cell of 32 formula units, stress-free: the host changes", "ZrO2 with 1 Ge on cation sites and 1 X on cation sites, in a cell of 32 formula units, stress-free: the element X changes", "ZrO2 with n Ge on cation sites and n Ti on cation sites, in a cell of 32 formula units, stress-free: the number n changes"], "method": "Plane-wave PAW DFT in our DFT code, with static nuclei, in a neutral periodic cell of 32 formula units, Zr30GeTiO64. Structures were searched with the learned potential PET-MAD, which also proposed the steps, and relaxed on r²SCAN+rVV10's forces at the k-point (¼, ¼, ¼). Values in r²SCAN, PBEsol and LDA are each relaxed again in that functional, on its own lattice, and HSE06's are single points on the r²SCAN+rVV10 structures. Energies, gaps and charges are taken on four k-points that include Γ, after a search for lower electronic states, which also tries spin in the main method, and in the others if the gap is narrow. A gap is between the last filled and the first empty level there, a defect's included. The smooth cutoff is centred at 570 eV, or 510 eV in HSE06. The cell's edges are free and its angles held, but for the monoclinic phase's own. The polar phase's long axis is a, its polar and spacer layers alternate along b, and its polar axis is c. Space groups are those of the pure oxides. Each phase was tested for a plateau by relaxing its atoms further, towards 0.001 eV/Å, and then its cell if they moved, and any fall of over 0.5 meV per formula unit was kept. The cations are in one fixed quasi-random arrangement. Coordinations are Hoppe's effective ones, with their weighted bond lengths. The search for the tetragonal phase leans against forms in which Hf and Zr lose their eighth bond, and of two searches for a sevenfold phase, one that keeps it whole is preferred to one that half collapses. Two cells' levels are lined up by the mean electrostatic potential at their O atoms. There is no vibrational, surface or interface energy.", "known_errors": ["The checks against measurements give mean differences, for r²SCAN+rVV10 unless another method is named. Our marks were set beforehand. A value's is in brackets, and changes between compositions or stresses have to be within 50% of their size, with 80% going the right way.", "The polar phase's lattice constants, against measured ones of HfO2 with Ce, Y or Zr and of ZrO2: 0.6% off on 16 values (mark 1%). This met our marks.", "The HSE06 gap, against a film of Hf0.5Zr0.5O2: 6% too high on 1 value (mark 10%). This met our marks.", "The tetragonal phase's energy over the monoclinic's at 0 K, against the heats of that change in hot HfO2 and ZrO2: 28% too high on 2 values (mark 30%); the change is 98% off. This missed our marks.", "Whether the dopants with which one lab found a high remanent polarisation (Y, La, Sr, Ba, Nd, Sm and Er) favour polar over monoclinic HfO2, at 6.25%, more than those with a low one (Al, Ga, In, Mg, Co and Ni): 42 of 42 pairs go the right way. This met our marks. The order within either group wasn't tested.", "Which way HfO2's phases move with more Y, Sr, Ba, Mg or Ce, against experiment: 5 of 6 go the right way. This met our marks. The wrong one is Mg's.", "Other dopants weren't checked, nor the effects of vacancies or strain.", "VASP's r²SCAN+rVV10 differs by 6% on 23 energies (of 36 meV per formula unit on average).", "In undoped crystals, on 33 energies (of 47 meV per formula unit on average), the differences from the RPA are 6% for r²SCAN+rVV10, 33% for r²SCAN, 13% for PBEsol, 35% for LDA and 50% for HSE06.", "A doped cell's stress-free phases are searched twice, the second time harder. So a lower form may remain.", "Another quasi-random arrangement of the dopants changed 84 energies between phases by 24% on average, and 28 meV per formula unit at most."], "energy_over_the_polar_phase_meV_per_formula_unit": {"monoclinic (P2₁/c)": {"r²SCAN+rVV10": -32.6, "r²SCAN": -47.3, "PBEsol": -51.2, "LDA": -39.7, "HSE06": -59.7, "methods_agree_on_the_sign": "yes"}, "antipolar orthorhombic (Pbca)": {"r²SCAN+rVV10": 0.5, "r²SCAN": 8.0, "PBEsol": 0.9, "LDA": -4.0, "HSE06": 12.9, "methods_agree_on_the_sign": "no"}, "tetragonal (P4₂/nmc)": {"r²SCAN+rVV10": -3.7, "r²SCAN": -0.1, "PBEsol": -0.5, "LDA": -15.7, "HSE06": 1.3, "methods_agree_on_the_sign": "too close to tell"}}, "lowest_of_these": {"r²SCAN+rVV10": "monoclinic", "r²SCAN": "monoclinic", "PBEsol": "monoclinic", "LDA": "monoclinic", "HSE06": "monoclinic"}, "r²SCAN+rVV10_over_the_polar_phase_in_two_other_quasi_random_arrangements_searched_once_meV_per_formula_unit": [{"monoclinic": -31.9, "antipolar": -0.3, "tetragonal": 10.2}, {"monoclinic": -32.2, "antipolar": 0.8, "tetragonal": -5.5}], "changes": {"from": "ZrO2, stress-free", "the monoclinic (P2₁/c) phase's energy over the polar phase's, in meV per formula unit": {"r²SCAN+rVV10": 1.6, "r²SCAN": 3.1, "PBEsol": 1.5, "LDA": -0.2, "HSE06": 3.0, "methods_agree_on_the_sign": "too close to tell"}, "the antipolar orthorhombic (Pbca) phase's energy over the polar phase's, in meV per formula unit": {"r²SCAN+rVV10": 14.3, "r²SCAN": 18.0, "PBEsol": 12.1, "LDA": 9.2, "HSE06": 20.3, "methods_agree_on_the_sign": "yes"}, "the tetragonal (P4₂/nmc) phase's energy over the polar phase's, in meV per formula unit": {"r²SCAN+rVV10": -30.5, "r²SCAN": -30.5, "PBEsol": -26.5, "LDA": -25.8, "HSE06": -30.4, "methods_agree_on_the_sign": "yes"}, "the polar phase's gap, in eV": {"r²SCAN+rVV10": -0.96, "r²SCAN": -0.93, "PBEsol": -0.84, "LDA": -0.87, "HSE06": -0.82, "methods_agree_on_the_sign": "yes"}, "the polar phase's last filled and first empty levels, in eV": {"HSE06": [0.01, -0.81]}}, "phases": {"polar orthorhombic (Pca2₁)": {"search": "PET-MAD relaxed 51 starts, of which 51 kept this phase, and r²SCAN+rVV10 refined 2.", "r²SCAN+rVV10": {"a_b_c_A": [5.283, 5.043, 5.069], "volume_per_cation_site_A3": 33.76, "by_element": {"Ge": {"coordination": 5.2, "bond_A": 1.906, "bader_charge_e": 2.5}, "Zr": {"coordination": 6.6, "bond_A": 2.139, "bader_charge_e": 2.69}, "Ti": {"coordination": 5.6, "bond_A": 1.989, "bader_charge_e": 2.36}, "O": {"coordination": 3.3, "bond_A": 2.122, "bader_charge_e": -1.34}}, "mean_anion_shifts_from_fluorite_A": {"tetragonal_along_a": 0.377, "polar_along_c": 0.254, "antipolar_along_c": 0.264}, "rms_shift_from_the_pure_phase_A": 0.11}, "r²SCAN": {"a_b_c_A": [5.305, 5.055, 5.083]}, "PBEsol": {"a_b_c_A": [5.265, 5.032, 5.058]}, "LDA": {"a_b_c_A": [5.215, 4.997, 5.018]}, "gap_eV": {"r²SCAN+rVV10": 3.44, "r²SCAN": 3.47, "PBEsol": 3.03, "LDA": 3.03, "HSE06": 4.7}}, "monoclinic (P2₁/c)": {"search": "PET-MAD relaxed 51 starts, of which 51 kept this phase, and r²SCAN+rVV10 refined 2.", "r²SCAN+rVV10": {"a_b_c_A": [5.315, 5.119, 5.185], "angles_deg": [90.0, 90.0, 99.0], "volume_per_cation_site_A3": 34.84, "by_element": {"Ge": {"coordination": 5.6, "bond_A": 1.927, "bader_charge_e": 2.51}, "Zr": {"coordination": 6.6, "bond_A": 2.137, "bader_charge_e": 2.68}, "Ti": {"coordination": 5.3, "bond_A": 1.988, "bader_charge_e": 2.35}, "O": {"coordination": 3.3, "bond_A": 2.125, "bader_charge_e": -1.33}}}, "r²SCAN": {"a_b_c_A": [5.349, 5.14, 5.18], "angles_deg": [90.0, 90.0, 99.1]}, "PBEsol": {"a_b_c_A": [5.304, 5.112, 5.176], "angles_deg": [90.0, 90.0, 99.3]}, "LDA": {"a_b_c_A": [5.245, 5.069, 5.148], "angles_deg": [90.0, 90.0, 99.3]}, "gap_eV": {"r²SCAN+rVV10": 3.45, "r²SCAN": 3.48, "PBEsol": 3.06, "LDA": 3.09, "HSE06": 4.71}, "last_filled_and_first_empty_levels'_shifts_from_the_polar_phase_eV": {"HSE06": [0.04, 0.05]}}, "antipolar orthorhombic (Pbca)": {"search": "PET-MAD relaxed 51 starts, of which 51 kept this phase, and r²SCAN+rVV10 refined 2.", "r²SCAN+rVV10": {"a_b_c_A": [5.235, 5.018, 5.067], "volume_per_cation_site_A3": 33.28, "by_element": {"Ge": {"coordination": 5.8, "bond_A": 1.952, "bader_charge_e": 2.49}, "Zr": {"coordination": 6.8, "bond_A": 2.146, "bader_charge_e": 2.69}, "Ti": {"coordination": 6.2, "bond_A": 2.035, "bader_charge_e": 2.35}, "O": {"coordination": 3.4, "bond_A": 2.132, "bader_charge_e": -1.34}}}, "r²SCAN": {"a_b_c_A": [5.244, 5.031, 5.082]}, "PBEsol": {"a_b_c_A": [5.224, 5.008, 5.056]}, "LDA": {"a_b_c_A": [5.187, 4.972, 5.015]}, "gap_eV": {"r²SCAN+rVV10": 3.41, "r²SCAN": 3.4, "PBEsol": 3.04, "LDA": 3.06, "HSE06": 4.67}, "last_filled_and_first_empty_levels'_shifts_from_the_polar_phase_eV": {"HSE06": [0.01, -0.02]}}, "tetragonal (P4₂/nmc)": {"search": "PET-MAD relaxed 51 starts, of which 51 kept this phase, and r²SCAN+rVV10 refined 3.", "r²SCAN+rVV10": {"a_b_c_A": [5.205, 5.071, 5.072], "volume_per_cation_site_A3": 33.47, "by_element": {"Ge": {"coordination": 4.0, "bond_A": 1.793, "bader_charge_e": 2.49}, "Zr": {"coordination": 6.5, "bond_A": 2.146, "bader_charge_e": 2.7}, "Ti": {"coordination": 4.5, "bond_A": 1.914, "bader_charge_e": 2.34}, "O": {"coordination": 3.1, "bond_A": 2.116, "bader_charge_e": -1.34}}, "rms_shift_from_the_pure_phase_A": 0.15, "share_of_Hf_and_Zr_with_eight_bonds_of_those_that_vacancies_allow": 1}, "r²SCAN": {"a_b_c_A": [5.236, 5.083, 5.082]}, "PBEsol": {"a_b_c_A": [5.179, 5.058, 5.063]}, "LDA": {"a_b_c_A": [5.097, 5.02, 5.033]}, "gap_eV": {"r²SCAN+rVV10": 3.77, "r²SCAN": 3.8, "PBEsol": 3.36, "LDA": 3.32, "HSE06": 5.07}, "last_filled_and_first_empty_levels'_shifts_from_the_polar_phase_eV": {"HSE06": [-0.11, 0.26]}}, "non-polar orthorhombic (Pbcn)": {"search": "PET-MAD relaxed 51 starts, of which 51 kept this phase, and r²SCAN+rVV10 refined 2.", "not_found": "In r²SCAN+rVV10 it relaxed to a structure nearer to the tetragonal phase. It ended 0.15 Å rms from the pure tetragonal phase, with 0 atoms over 0.7 Å from its sites, and 5% of the way to the antipolar phase. That end lies at -3.7 meV per formula unit from the polar phase."}}, "r²SCAN+rVV10_structure_of_the_polar_phase": {"cell_A": [[10.565, 0.0, 0.0], [0.0, 10.086, 0.0], [0.0, 0.0, 10.138]], "fractional_positions": {"Ge": "0.0286 0.9947 0.0102", "Zr": "0.0156 0.0088 0.4987; 0.9887 0.2365 0.2420; 0.9806 0.2396 0.7525; 0.0176 0.5091 0.0022; 0.0111 0.5056 0.5009; 0.9885 0.7410 0.2520; 0.9849 0.7467 0.7512; 0.2393 0.0092 0.2510; 0.2304 0.0052 0.7558; 0.2640 0.2486 0.0060; 0.2643 0.2412 0.5021; 0.2319 0.5099 0.7470; 0.2673 0.7382 0.0028; 0.2629 0.7377 0.4947; 0.5106 0.0094 0.0009; 0.5134 0.0089 0.4991; 0.4897 0.2473 0.2534; 0.4815 0.2450 0.7496; 0.5169 0.5127 0.9960; 0.5149 0.5080 0.4981; 0.4861 0.7400 0.2483; 0.4815 0.7427 0.7459; 0.7361 0.0059 0.2460; 0.7303 0.0104 0.7477; 0.7628 0.2439 0.9962; 0.7674 0.2413 0.4952; 0.7385 0.5071 0.2477; 0.7363 0.5117 0.7486; 0.7662 0.7500 0.0008; 0.7646 0.7433 0.4992", "Ti": "0.2274 0.5005 0.2582", "O": "0.1430 0.1433 0.1300; 0.1163 0.1444 0.3785; 0.1356 0.1451 0.6331; 0.0888 0.1233 0.8872; 0.0739 0.4070 0.1784; 0.1844 0.4101 0.4214; 0.0674 0.4076 0.6744; 0.1788 0.4039 0.9207; 0.1461 0.6352 0.1340; 0.1123 0.6389 0.3773; 0.1327 0.6455 0.6265; 0.1142 0.6458 0.8796; 0.0681 0.9086 0.1690; 0.1797 0.9046 0.4206; 0.0666 0.9093 0.6746; 0.1787 0.9087 0.9370; 0.3900 0.1177 0.1290; 0.3652 0.1065 0.3775; 0.3835 0.1065 0.6276; 0.3516 0.1148 0.8787; 0.3169 0.3592 0.1855; 0.4343 0.3379 0.4330; 0.3166 0.3449 0.6760; 0.4308 0.3452 0.9309; 0.3949 0.6157 0.1178; 0.3581 0.6007 0.3648; 0.3828 0.6074 0.6192; 0.3638 0.6072 0.8710; 0.3215 0.8469 0.1750; 0.4310 0.8383 0.4281; 0.3123 0.8413 0.6763; 0.4272 0.8472 0.9208; 0.6409 0.1423 0.1247; 0.6158 0.1425 0.3732; 0.6334 0.1469 0.6232; 0.6009 0.1425 0.8758; 0.5714 0.4088 0.1744; 0.6813 0.4069 0.4234; 0.5666 0.4124 0.6789; 0.6833 0.4115 0.9237; 0.6424 0.6430 0.1236; 0.6143 0.6418 0.3733; 0.6344 0.6442 0.6228; 0.6139 0.6491 0.8731; 0.5684 0.9075 0.1754; 0.6818 0.9097 0.4264; 0.5641 0.9091 0.6749; 0.6800 0.9127 0.9285; 0.9020 0.0980 0.1018; 0.8673 0.1060 0.3642; 0.8846 0.1075 0.6172; 0.8412 0.1304 0.8562; 0.8226 0.3369 0.1760; 0.9339 0.3405 0.4214; 0.8191 0.3482 0.6683; 0.9307 0.3505 0.9246; 0.8915 0.6075 0.1272; 0.8636 0.6072 0.3761; 0.8856 0.6107 0.6263; 0.8648 0.6188 0.8771; 0.8189 0.8384 0.1819; 0.9327 0.8421 0.4275; 0.8164 0.8431 0.6788; 0.9347 0.8644 0.9311"}}, "run_times": ["one phase's search with PET-MAD, and its r²SCAN+rVV10 relaxations in our DFT code, 20 runs (96 atoms): 160 to 407 s each on 8 vCPUs (AMD EPYC, AMD EPYC 9755, Intel Xeon).", "tighter r²SCAN+rVV10 relaxations of the phases in our DFT code, 12 runs (96 atoms): 52 to 91 s each on 8 vCPUs (AMD EPYC 9755).", "r²SCAN+rVV10 single points in our DFT code, with a search for lower electronic states and Bader charges (96 atoms): 1,648 s on 8 vCPUs (AMD EPYC 9755).", "the phases, bands and saddle relaxed again in r²SCAN, in our DFT code, with steps from PET-MAD (96 atoms): 1,685 s on 8 vCPUs (AMD EPYC 9755).", "tighter r²SCAN relaxations of the phases in our DFT code (96 atoms): 235 s on 8 vCPUs (AMD EPYC 9755).", "r²SCAN single points in our DFT code, with a search for lower electronic states (96 atoms): 658 s on 8 vCPUs (AMD EPYC 9755).", "the phases, bands and saddle relaxed again in PBEsol, in our DFT code, with steps from PET-MAD (96 atoms): 964 s on 8 vCPUs (AMD EPYC 9755).", "tighter PBEsol relaxations of the phases in our DFT code (96 atoms): 189 s on 8 vCPUs (AMD EPYC 9755).", "PBEsol single points in our DFT code, with a search for lower electronic states (96 atoms): 170 s on 8 vCPUs (AMD EPYC 9755).", "the phases, bands and saddle relaxed again in LDA, in our DFT code, with steps from PET-MAD (96 atoms): 1,687 s on 8 vCPUs (AMD EPYC 9755).", "tighter LDA relaxations of the phases in our DFT code (96 atoms): 118 s on 8 vCPUs (AMD EPYC 9755).", "LDA single points in our DFT code, with a search for lower electronic states (96 atoms): 133 s on 8 vCPUs (AMD EPYC 9755).", "HSE06 single points in our DFT code, with a search for lower electronic states (96 atoms): 54 s on one H100.", "r²SCAN+rVV10 single points in our DFT code, with a search for lower electronic states, 2 runs (96 atoms): 234 to 238 s each on 8 vCPUs (AMD EPYC 9755)."]}